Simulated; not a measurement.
{"material": "amorphous SiO₂/largely crystalline HfO₂ with an oxide layer of 75% Tm and 25% In", "family": "dipole layers between amorphous silica and largely crystalline hafnia", "design": {"dopant": "Tm", "codopant": "In", "share": 25}, "added_cations_1e14_per_cm2": {"In": 1.81, "Tm": 5.44}, "method": "Learned potentials made this structure. NEP89 quenched the two films, and PET-MAD relaxed them, and then, with every mass set to 25 u, melted the middle of the stack at 5000 K, held it at 3200 K for 4.5 ps, cooled it to 1400 K in 9 ps and then to 100 K, and relaxed it. r²SCAN in our DFT code at 500 eV (PAW, Γ point, dipole correction) then relaxed it for up to 12 steps, towards 0.12 eV/Å. Atoms tagged 0 stayed where the potentials put them, and those tagged 2 moved as one body. The undoped stacks' and crystalline oxides' values were calculated beforehand in our DFT code, with the same PAW files. A threshold shift is the vacuum step of a blank, which is the same stack with a layer of HfO₂, less this stack's. The learned potential is poor for open 4f shells, so it melted Lu in place of Tm, and only the DFT relaxation tells the two apart. There Tm is trivalent, with its 4f electrons held in the core, so their levels are left out of the gap.", "check_against_measurements": "This method missed its check: for six elements, differences between mean shifts were 0.32 V off, where 0.25 was allowed and predicting no change gives 0.44. That supports a large change's direction, and not its size. The other quantities are unchecked. No measured shift was compared for In. No measured shift was compared for Tm.", "limits": "There is no silicon channel, gate metal or fixed charge, and the layer was put at the interface by hand. The potentials have no explicit long-range electrostatics. PET-MAD's energies favour large dipoles more than r²SCAN's do, so it probably exaggerates differences between layers. The slab's free faces can set its gap. The melt's height is fixed by an assumed volume for each oxide, which the added thickness mostly repeats.", "note": "This is one small glass. Its step scatters from glass to glass by 0.6 to 1.2 V, depending on the layer, so only the mean of many is a prediction. A state's shares are as our DFT code divides it among the atoms, and another division would give other shares.", "caution": "Some of these results are doubtful; see the notes after them.", "zero_of_the_shifts": "The blank only adds HfO₂ to HfO₂, which should shift nothing, yet its vacuum step lies 0.26 ± 0.05 V from that of the stack with no layer, for an unknown cause. So the zero of these shifts is unsure by about that much, and those from the blank were mostly more negative than the measured ones. This layer's mean shift is negative from the blank and positive from the stack with no layer, so the calculation doesn't show which way it moves a threshold.", "threshold_shift_of_all_cells_V": {"mean": -0.171, "standard_error": 0.075, "cells": 128, "mean_from_the_stack_with_no_layer": 0.094}, "r2SCAN": {"vacuum_step_hafnia_less_silica_eV": -1.207, "slab_gap_eV": 4.219, "highest_filled_state_shares": {"O": 0.95, "Si": 0.02, "Hf": 0.01, "In": 0.01, "Tm": 0.01}, "lowest_empty_state_shares": {"O": 0.59, "Si": 0.06, "Hf": 0.04, "In": 0.25, "Tm": 0.06}, "threshold_shift_V": -0.483, "largest_force_left_eV_per_angstrom": 0.285, "dopants": {"In": {"effective_coordination_number": 4.44, "oxygen_bond_angstrom": 2.074, "share_of_its_oxygens_on_Si": 0.56, "share_of_its_oxygens_on_Hf": 0.33}, "Tm": {"effective_coordination_number": 5.3, "oxygen_bond_angstrom": 2.229, "share_of_its_oxygens_on_Si": 0.48, "share_of_its_oxygens_on_Hf": 0.52}}, "Si_O_Si_bridges": 39, "oxygens_on_one_Si": 17, "O_O_bonds": 0}, "structure_from_the_learned_potentials": {"cell_angstrom": [10.5, 10.5, 29.0], "elements": "O O O O O O O O O Si O O Si Si O Si Si Si O O O O O O O Si O O O O O Si O O O O O O O O O O Si Si Si O Si O O O Si O O O Si Si O O Si Si Si O Si O Si Si O O Si O Si Si O Hf O O O O O O O Hf Hf O O O Hf Hf O Hf O O O Hf Hf O Hf O O O Hf O O O O O O Hf O O O O Hf O O Hf O Hf Hf O O O O Hf O Hf O O O O O Hf O Hf Hf O Hf Hf O Hf O Hf O O O O O O In O In O O O Tm Tm O Tm O Tm Tm Tm O O", "tags": "10010001001010111010110111011000110111100011001000000010111011111011000022212112122111212112221111111212121121222111112212211211122222122122212211111111111111111111", "positions_angstrom": [[4.688, 1.444, 12.248], [7.977, 2.748, 6.928], [0.426, 9.484, 7.511], [1.156, 1.605, 13.024], [2.584, 2.646, 5.801], [4.185, 0.449, 6.262], [9.515, 9.741, 5.324], [1.674, 5.703, 9.983], [2.039, 4.202, 7.827], [7.746, 1.691, 8.124], [8.842, 3.681, 11.46], [6.371, 1.012, 7.667], [2.411, 1.123, 9.568], [0.568, 9.525, 5.884], [3.261, 1.099, 15.188], [5.266, 4.995, 9.773], [1.542, 6.459, 11.402], [9.56, 9.828, 8.298], [0.364, 9.807, 12.961], [1.297, 8.131, 5.387], [8.58, 6.426, 10.054], [4.06, 0.683, 9.774], [8.597, 4.931, 5.687], [5.913, 0.257, 14.904], [7.659, 2.12, 9.716], [1.784, 5.194, 14.236], [0.085, 3.268, 6.299], [8.301, 8.444, 11.841], [5.324, 6.158, 10.93], [8.351, 9.051, 7.543], [9.152, 0.88, 8.129], [5.559, 10.349, 6.92], [3.088, 4.346, 14.539], [0.179, 7.334, 11.34], [2.138, 6.81, 7.563], [1.407, 0.293, 10.521], [9.627, 9.048, 9.7], [2.72, 2.504, 10.388], [1.264, 5.406, 12.646], [9.245, 4.48, 8.271], [2.243, 1.184, 7.953], [7.773, 6.522, 7.638], [9.215, 7.821, 10.681], [4.478, 7.491, 11.487], [9.147, 3.828, 6.763], [1.614, 5.299, 5.504], [4.248, 2.181, 10.931], [8.038, 7.598, 5.301], [1.598, 0.23, 5.551], [6.657, 4.666, 8.898], [1.607, 3.85, 6.309], [4.051, 5.562, 8.821], [10.165, 6.702, 6.667], [6.602, 9.758, 5.78], [8.348, 2.151, 11.229], [1.216, 6.734, 6.228], [9.612, 1.116, 11.27], [5.188, 8.296, 12.651], [5.021, 9.732, 9.692], [2.69, 1.112, 6.384], [2.618, 7.434, 16.314], [2.942, 7.064, 11.888], [4.728, 0.87, 15.844], [6.284, 10.116, 10.533], [0.511, 0.628, 11.936], [8.066, 5.465, 8.818], [5.026, 3.528, 10.488], [7.385, 1.678, 12.487], [8.619, 6.443, 6.265], [5.19, 9.317, 8.152], [2.451, 5.576, 8.575], [8.099, 9.102, 5.931], [5.545, 3.893, 21.881], [4.075, 7.394, 23.269], [2.779, 2.147, 23.644], [4.113, 3.813, 17.761], [5.222, 9.143, 23.694], [6.818, 2.152, 20.034], [9.392, 2.115, 19.973], [8.074, 3.895, 21.691], [6.725, 3.937, 18.107], [6.661, 5.643, 22.172], [1.41, 2.146, 22.169], [1.641, 2.254, 20.034], [8.245, 4.171, 14.537], [6.129, 5.359, 15.76], [1.412, 9.145, 22.166], [9.629, 3.447, 15.901], [10.473, 2.143, 23.695], [5.595, 2.24, 18.23], [6.923, 5.62, 20.107], [2.78, 9.148, 23.641], [2.778, 5.65, 23.642], [4.075, 0.393, 23.271], [0.345, 1.992, 18.518], [1.738, 7.214, 17.79], [2.972, 3.991, 19.515], [1.617, 9.09, 19.913], [10.262, 9.724, 15.975], [7.062, 0.782, 17.897], [0.241, 5.752, 18.267], [2.825, 7.395, 21.684], [4.177, 9.044, 19.498], [5.22, 5.643, 23.694], [7.375, 9.122, 19.969], [8.029, 5.646, 23.648], [4.14, 2.082, 19.646], [8.14, 3.854, 19.573], [0.295, 3.896, 21.882], [9.804, 7.747, 18.448], [0.296, 7.396, 21.881], [10.473, 9.145, 23.694], [9.326, 7.395, 23.274], [1.743, 0.448, 18.092], [9.666, 0.13, 18.322], [8.041, 7.241, 19.489], [7.91, 8.626, 15.066], [3.166, 0.244, 19.51], [4.074, 3.893, 23.272], [8.075, 0.395, 21.69], [9.369, 5.502, 19.634], [8.031, 2.147, 23.649], [8.076, 7.394, 21.69], [0.634, 9.211, 17.744], [7.058, 6.947, 17.752], [6.662, 2.145, 22.174], [1.504, 3.972, 18.005], [1.897, 6.589, 15.103], [4.045, 6.956, 16.831], [2.824, 0.396, 21.685], [5.547, 0.395, 21.882], [9.327, 0.394, 23.273], [0.296, 0.395, 21.878], [1.41, 5.647, 22.168], [5.498, 5.619, 17.542], [5.221, 2.144, 23.699], [6.663, 9.145, 22.171], [8.109, 0.511, 19.597], [5.549, 7.394, 21.881], [9.325, 3.894, 23.276], [8.03, 9.148, 23.647], [3.05, 7.424, 19.616], [2.822, 3.895, 21.687], [10.472, 5.645, 23.696], [8.458, 1.777, 15.446], [9.377, 3.322, 17.89], [0.494, 4.276, 14.626], [2.221, 8.991, 16.159], [9.557, 4.789, 12.947], [4.147, 5.755, 19.408], [9.38, 8.531, 13.608], [4.455, 0.595, 17.446], [4.14, 8.511, 10.249], [9.648, 5.501, 16.624], [2.854, 3.075, 16.139], [8.172, 10.358, 16.271], [9.282, 6.536, 13.885], [1.28, 0.373, 14.835], [0.729, 2.106, 16.241], [6.825, 2.616, 14.393], [6.112, 10.195, 12.618], [7.923, 6.446, 15.614], [1.636, 5.677, 20.012], [5.307, 2.435, 15.988]]}, "structure_after_r2SCAN": {"cell_angstrom": [10.5, 10.5, 29.0], "elements": "O O O O O O O O O Si O O Si Si O Si Si Si O O O O O O O Si O O O O O Si O O O O O O O O O O Si Si Si O Si O O O Si O O O Si Si O O Si Si Si O Si O Si Si O O Si O Si Si O Hf O O O O O O O Hf Hf O O O Hf Hf O Hf O O O Hf Hf O Hf O O O Hf O O O O O O Hf O O O O Hf O O Hf O Hf Hf O O O O Hf O Hf O O O O O Hf O Hf Hf O Hf Hf O Hf O Hf O O O O O O In O In O O O Tm Tm O Tm O Tm Tm Tm O O", "tags": "10010001001010111010110111011000110111100011001000000010111011111011000022212112122111212112221111111212121121222111112212211211122222122122212211111111111111111111", "positions_angstrom": [[4.675, 1.911, 12.419], [7.977, 2.748, 6.928], [0.426, 9.484, 7.511], [0.933, 1.505, 12.894], [2.584, 2.646, 5.801], [4.185, 0.449, 6.262], [9.515, 9.741, 5.324], [1.575, 5.69, 9.892], [2.039, 4.202, 7.827], [7.746, 1.691, 8.124], [8.84, 3.46, 11.2], [6.371, 1.012, 7.667], [2.437, 1.102, 9.562], [0.568, 9.525, 5.884], [3.03, 0.761, 14.824], [5.263, 4.964, 9.726], [1.479, 6.384, 11.32], [9.56, 9.828, 8.298], [0.381, 9.624, 12.705], [1.297, 8.131, 5.387], [8.559, 6.383, 10.084], [4.06, 0.643, 9.893], [8.597, 4.931, 5.687], [5.67, -0.228, 14.705], [7.515, 2.007, 9.686], [1.649, 4.936, 13.932], [0.085, 3.268, 6.299], [8.317, 8.424, 11.826], [5.321, 6.071, 10.92], [8.351, 9.051, 7.543], [9.152, 0.88, 8.129], [5.559, 10.349, 6.92], [2.987, 4.147, 14.211], [0.154, 7.296, 11.319], [2.138, 6.81, 7.563], [1.384, 0.233, 10.402], [9.633, 8.979, 9.661], [2.673, 2.482, 10.403], [1.139, 5.166, 12.37], [9.245, 4.48, 8.271], [2.243, 1.184, 7.953], [7.773, 6.522, 7.638], [9.208, 7.792, 10.656], [4.417, 7.361, 11.446], [9.147, 3.828, 6.763], [1.614, 5.299, 5.504], [4.202, 2.264, 10.981], [8.038, 7.598, 5.301], [1.598, 0.23, 5.551], [6.657, 4.666, 8.898], [1.607, 3.85, 6.309], [4.051, 5.562, 8.821], [10.165, 6.702, 6.667], [6.602, 9.758, 5.78], [8.275, 1.941, 11.14], [1.216, 6.734, 6.228], [9.518, 0.888, 11.08], [5.165, 8.023, 12.666], [4.997, 9.663, 9.728], [2.69, 1.112, 6.384], [2.361, 7.148, 15.941], [2.887, 6.913, 11.85], [4.471, 0.487, 15.502], [6.255, 9.928, 10.606], [0.428, 0.498, 11.765], [8.066, 5.465, 8.818], [4.991, 3.493, 10.332], [7.355, 1.466, 12.389], [8.619, 6.443, 6.265], [5.19, 9.317, 8.152], [2.451, 5.576, 8.575], [8.099, 9.102, 5.931], [5.206, 3.546, 21.368], [3.737, 7.047, 22.755], [2.441, 1.8, 23.13], [3.853, 3.49, 17.299], [4.883, 8.797, 23.181], [6.506, 1.822, 19.554], [9.044, 1.769, 19.421], [7.736, 3.548, 21.178], [6.475, 3.578, 17.607], [6.323, 5.297, 21.659], [1.072, 1.8, 21.655], [1.313, 1.906, 19.522], [8.032, 4.038, 14.06], [5.838, 4.9, 15.261], [1.074, 8.799, 21.653], [9.316, 3.225, 15.469], [10.134, 1.797, 23.182], [5.286, 1.925, 17.808], [6.569, 5.283, 19.569], [2.442, 8.802, 23.128], [2.44, 5.303, 23.129], [3.736, 0.047, 22.758], [0.028, 1.656, 18.024], [1.42, 6.822, 17.331], [2.671, 3.662, 19.028], [1.256, 8.745, 19.364], [9.952, 9.327, 15.485], [6.707, 0.432, 17.465], [-0.119, 5.338, 17.806], [2.487, 7.049, 21.171], [3.821, 8.702, 19.053], [4.881, 5.296, 23.181], [7.034, 8.771, 19.464], [7.691, 5.3, 23.134], [3.814, 1.782, 19.208], [7.845, 3.542, 19.091], [-0.044, 3.549, 21.369], [9.472, 7.395, 17.989], [-0.042, 7.049, 21.368], [10.135, 8.798, 23.181], [8.987, 7.048, 22.761], [1.403, 0.125, 17.58], [9.325, -0.223, 17.804], [7.705, 6.901, 18.978], [7.633, 8.486, 14.485], [2.863, -0.064, 18.974], [3.735, 3.546, 22.759], [7.737, 0.048, 21.176], [9.035, 5.214, 19.226], [7.693, 1.8, 23.136], [7.738, 7.047, 21.176], [0.318, 8.828, 17.369], [6.75, 6.605, 17.208], [6.324, 1.799, 21.661], [1.284, 3.654, 17.491], [1.674, 6.383, 14.68], [3.788, 6.656, 16.443], [2.486, 0.049, 21.172], [5.208, 0.049, 21.369], [8.989, 0.047, 22.759], [-0.042, 0.048, 21.365], [1.072, 5.3, 21.655], [5.214, 5.242, 17.067], [4.883, 1.797, 23.185], [6.324, 8.798, 21.658], [7.781, 0.152, 19.108], [5.21, 7.047, 21.368], [8.986, 3.548, 22.762], [7.692, 8.801, 23.134], [2.739, 7.059, 19.115], [2.484, 3.549, 21.174], [10.134, 5.299, 23.183], [8.027, 1.68, 15.15], [9.255, 3.249, 17.509], [0.413, 3.998, 14.412], [1.946, 8.699, 15.837], [9.46, 4.651, 12.61], [3.846, 5.413, 18.935], [9.546, 8.3, 13.585], [4.112, 0.252, 17.109], [4.092, 8.429, 10.247], [9.269, 5.288, 16.151], [2.548, 2.782, 15.686], [7.84, 10.199, 15.823], [9.184, 6.348, 13.605], [1.06, 0.098, 14.6], [0.334, 1.782, 15.852], [6.345, 2.643, 13.968], [6.562, 9.544, 12.678], [7.578, 6.18, 15.092], [1.312, 5.325, 19.521], [5.035, 2.043, 15.632]]}, "notes_on_the_results": {"known_limit": "Where our DFT code holds a lanthanide's 4f shell in the core, it uses pslibrary's PAW files with an added f projector. That projector was set by agreement with VASP, so a repeat in VASP isn't wholly independent. "}, "run_times": ["melt and quench of 2 cells with the learned potential PET-MAD, 64 runs (164 atoms): 2,062 to 6,628 s each on 4 vCPUs (AMD EPYC, Intel Xeon).", "r²SCAN relaxation in our DFT code, 128 runs (164 atoms): 166 to 1,168 s each on 16 vCPUs (AMD EPYC, Intel Xeon).", "HSE06 single point in our DFT code, 4 runs (164 atoms): 522 to 1,091 s each on 16 vCPUs (AMD EPYC, Intel Xeon)."]}